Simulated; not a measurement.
{"formula": "K2SeI2Br4", "space_group": "I4/m", "property": "relaxed structure and formation energy", "method": {"name": "r²SCAN+rVV10", "program": "our DFT code"}, "notes": ["A learned potential took the relaxation's first steps, and DFT finished it. No distortion of lower symmetry was looked for, except any that an order of spins or orbitals brings, so the crystal may be unstable against one.", "The values with spin–orbit coupling rest on a further run, with no atom moved. All the others leave it out.", "The hull is built from a list of measured and predicted phases of these elements, in the same method. Most of those were relaxed by a learned potential and then loosely by DFT, which in a few left the potential's cell as it was.", "The formation energy is relative to bcc K, trigonal Se, solid I₂ and solid Br₂.", "Our list of phases has no other structure of this formula, so none was compared.", "The gap of a halide in r²SCAN+rVV10 is typically 25 to 35% too narrow, by our tests.", "With spin–orbit coupling a gap in r²SCAN+rVV10 is usually too narrow, so it needn't be nearer the real one than the gap without."], "structure": {"cell": {"a": 7.31, "c": 11.234}, "sites": [["K", "4d", 0, 0.5, 0.25], ["Se", "2a", 0, 0, 0], ["I", "4e", 0, 0, 0.2499], ["Br", "8h", 0.1882, 0.3, 0]], "relaxed_in": "r²SCAN+rVV10", "before_relaxation": {"source": "a calculated one, made by putting other elements into a structure from the Materials Project or the Crystallography Open Database and relaxing it with the learned potential PET-OMat", "space_group": "I4/m", "cell": {"a": 7.806, "c": 11.245}, "sites": [["K", "4d", 0, 0.5, 0.25], ["Se", "2a", 0, 0, 0], ["I", "4e", 0, 0, 0.2518], ["Br", "8h", 0.1699, 0.2885, 0]]}}, "values": {"formation_energy_eV_per_atom": -0.92, "energy_above_hull_meV_per_atom": 30, "cohesive_energy_eV_per_atom": 2.41, "band_gap_eV": 1.75, "gap_is_direct": false, "least_direct_gap_eV": 1.93, "density_g_per_cm3": 4.04, "volume_Å3_per_atom": 33.35, "magnetic_order": "none", "formation_energy_with_spin_orbit_eV_per_atom": -0.916, "band_gap_with_spin_orbit_eV": 1.57, "least_direct_gap_with_spin_orbit_eV": 1.78, "dimensions_of_bonding": 3, "is_polar": false, "nearest_neighbours_Å": {"Se–Br": 2.59, "Se–I": 2.81, "K–Br": 3.45}, "neighbours": {"K": "4 Br at 3.45 Å and 4 I at 3.66 Å", "Se": "4 Br at 2.59 Å and 2 I at 2.81 Å [SeBr₄I₂ octahedron]", "I": "1 Se at 2.81 Å and 4 K at 3.66 Å", "Br": "1 Se at 2.59 Å and 2 K at 3.45 Å"}, "lowest_mixture_of_other_formulas": [{"formula": "K2SeBr6", "space_group": "P2_1/c", "share_of_atoms": 0.5, "formation_energy_eV_per_atom": -1.016, "structure_is_by_analogy": true}, {"formula": "KBr", "space_group": "Fm-3m", "share_of_atoms": 0.222, "formation_energy_eV_per_atom": -1.979, "structure_is_from": "the Materials Project"}, {"formula": "SeI3", "space_group": "C2/m", "share_of_atoms": 0.222, "formation_energy_eV_per_atom": -0.006, "structure_is_from": "OQMD"}, {"formula": "I2", "share_of_atoms": 0.056}], "energy_above_that_mixture_meV_per_atom": 30}, "repeats": [{"of": "relaxation and ground state", "report": ["VASP relaxed K₂SeI₂Br₄ again in r²SCAN+rVV10, from our DFT code's structure but with its own starting spins, with VASP's own PAW files and energies of the elements. Our DFT code's values are in brackets.", "It has space group I4/m, with a = 7.327 Å (7.310 Å), c = 11.201 Å (11.234 Å), and no atom shifted by more than 0.025 Å within the cell.", "Formation energy: −0.922 eV per atom (−0.920).", "Volume: 33.40 Å³ per atom (33.35).", "Gap: 1.70 eV (1.75)."], "run_times": {"this_calculation": ["The learned potential PET-OMat, finite-difference Hessian to precondition DFT's relaxation (9 atoms): 5 s on 4 vCPUs (AMD EPYC)."]}}], "notes_on_the_results": {"notes": ["No moments survive from a start with parallel spins.", "The band gap is indirect, from Γ to the zone-boundary point k = (0.5, 0, 0.5). The least direct gap lies at the zone-boundary point k = (0.5, 0, 0.5). Here k is in the reciprocal axes of the conventional cell."], "on_the_method": {"known_error": "On compounds with a large volume per atom in our tests, it missed measured formation enthalpies by 0.06 eV per atom and volumes by 1.7% on average. Its competing phases and elements may have used any of our builds. Put on one zero, their energies agreed within 0.13 meV per atom in nine of ten, but about one magnetic run in fifty ended in another state."}}, "run_times": {"relaxation_and_ground_state": ["The learned potential PET-MAD, first guess at the structure, which DFT may not use (9 atoms): 13 s on 4 vCPUs (Intel Xeon).", "Our DFT code, r²SCAN+rVV10 single point, 3 runs (9 atoms): from 5 s (3×3×3 k-mesh) to 10 s (5×5×5 k-mesh) on 4 vCPUs (Intel Xeon), summing to 23 s.", "Our DFT code, r²SCAN+rVV10 relaxation (9 atoms, 3×3×3 k-mesh, 5 steps): 13 s on 4 vCPUs (Intel Xeon).", "Our DFT code, r²SCAN+rVV10 single point with band energies (9 atoms, 32 k-points, bands at 54 k-points): 7 s on 16 vCPUs (Intel Xeon).", "Our DFT code, r²SCAN+rVV10 single point with band energies (9 atoms, 32 k-points, bands at 29 k-points): 10 s on 4 vCPUs (Intel Xeon).", "Our DFT code, r²SCAN+rVV10+SOC single point with band energies, 2 runs (9 atoms, 3×3×3 k-mesh): 8 s (bands at 9 k-points) and 8 s (with a search for the band edges over many further k-points) on 16 vCPUs (Intel Xeon).", "Together these used 10 vCPU-minutes."]}}